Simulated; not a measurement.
{"formula": "MnRhGa", "space_group": "P6_3/mmc", "property": "phonon-limited electrical resistivity", "method": {"name": "An attempt at harmonic phonons and their coupling to each spin's electrons by linear response in PBEsol, without spin–orbit coupling", "program": "dft", "known_error": "It leaves out magnons and disorder of the spins, and in our tests it gave 0.24 to 0.79 times the measured resistivities of seven magnets that are ordered at 300 K, and Fe's current a polarisation of 21%, against 77% measured in a film (arXiv:2412.20531)."}, "notes": ["It's in PBEsol since we don't run r²SCAN's linear response on magnets.", "The remaining notes are on the crystal's structure and ground state.", "r²SCAN can give a metal moments that are too large, or that the real one lacks, and can choose the wrong order.", "r²SCAN's large moments on Mn made several metals' volumes over 5% too large in our tests."], "caution": "The crystal's structure or ground state is in some doubt; see the notes after the results.", "structure": {"cell": {"a": 4.286, "c": 5.347}, "sites": [["Mn", "2a", 0, 0, 0], ["Rh", "2c", "1/3", "2/3", 0.25], ["Ga", "2d", "1/3", "2/3", 0.75]], "relaxed_in": "r²SCAN", "starting_structure": "a calculated one from the Alexandria database"}, "values": {"resistivity_300K_microohm_cm": null}, "ground_state": {"method": "r²SCAN", "program": "dft", "energy_above_hull_meV_per_atom": 8, "magnetic_order": "ferromagnetic", "kind_of_order_is_decided_in_this_method": false}, "notes_on_the_results": {"notes": ["No value is given. In PBEsol it has an imaginary harmonic phonon, of 9.0i meV at Γ. In this magnetic order the crystal may distort, or be held by its atoms' own motion, or the functional may be wrong. In that phonon, Ga has 50% of the atoms' mean square displacement and Rh 50%. That displacement is 100% along c. Of the mean square motion between Ga and its nearest neighbours (Rh), nearly all is across the bonds. The run stops at the first phonon past about 2.5i meV, so any that it hadn't reached may be more strongly imaginary. For the linear response, the crystal was first relaxed again in PBEsol, where its volume is 5.8% smaller and its cell's proportions change by 5%. The moments within its atoms' spheres are 24% below the ground state's, and its net moment is 3.04 μB per formula unit, against the ground state's 3.87.", "The remaining notes are on the crystal's structure and ground state.", "The magnetic order is undecided, since the lowest states are too close to rank with confidence."]}, "run_times": {"this_property": ["PBEsol single point, 2 runs (6 atoms, spin-polarised): 3 s (135 k-points) and 9 s (1,440 k-points) on 4 vCPUs (AMD EPYC).", "PBEsol relaxation (6 atoms, 567 k-points, spin-polarised, 7 steps): 9 s on 4 vCPUs (AMD EPYC).", "PBEsol DFPT electron–phonon coupling with its ground state and Boltzmann resistivity, stopped early after an imaginary phonon (6 atoms, 9×9×9 k-mesh, 3×3×3 q-mesh, spin-polarised): 77 s on 60 vCPUs (Intel Xeon).", "Together these used 78 vCPU-minutes."]}}